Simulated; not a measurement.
{"formula": "Al7BN8", "space_group": "Cm", "property": "a dopant's or impurity's charge states, levels and formation energy", "of": {"defect": "K on B's site"}, "series": ["Guests on B's site in Al7BN8 (Cm)", "K on B's site in different crystals"], "results": {"r²SCAN": {"method": {"name": "r²SCAN supercell at one k-point, searched from several starting structures in PBEsol, corrected for its size, and set against HSE06's band edges, with the energies of the states that are stable or nearly so from a larger supercell of 240 atoms", "program": "VASP 6.6.1 for the supercells and the alignment of the band edges, and our DFT code for the host's permittivities, gap in HSE06 and competing phases, with our own scripts for the search, the relaxations and the size correction", "known_error": "As it's run here, against 16 measured levels of s and p elements on a site (12 in Si or Ge), this method was 0.09 eV off on average, or 7% of the gap (34% at worst), where guessing mid-gap is 31% off. That passed our mark. It gave no value for 2 more. The tests of the method as it's run here weren't blind: the calculation, and our rules for which values count, were refined after results on those cases had been seen, though nothing was fitted to them. Localised holes have come out as much as 0.8 eV too deep, which for Zn in Ga₂O₃ was 108% of the measured depth. Formation energies were checked only for 8 interstitial 3d metals in Si, and were 0.43 eV (16%) from measured ones on average, and mostly too low.", "formation_energies": "They are VASP's, all lowered by 0.06 eV, which is our DFT code's difference from it on single points at a charge of −2, each with its own elements. That is because VASP's PAW files here are lighter."}, "values": {"host_band_gap_in_HSE06_eV": 5.08, "stable_charges": null, "transition_levels": [{"charges": "0/-1", "above_valence_band_eV": null, "below_conduction_band_eV": null}, {"charges": "-1/-2", "rests_on": "the carrier's orbital in the distorted cell without it, which avoids self-interaction", "above_valence_band_eV": 1.76, "below_conduction_band_eV": 3.32, "kind": "hole localised at the defect"}], "formation_energy_with_fermi_level_at_valence_band_top_eV": {"0": null, "-1": 4.92, "-2": 6.68}, "formation_energy_with_fermi_level_in_mid_gap_eV": 1.59, "growth_for_these_energies": {"favours_the_defect": "most", "chemical_potentials_from_elements_at_0_K_eV": {"K": 0.0, "B": -1.72}, "in_equilibrium_with": ["the phases into which the crystal would decompose, in its place", "elemental K", "N₂ gas at 1000 K and 1 bar", "solid BN from the Materials Project"]}, "unpaired_electrons": {"-1": 1, "-2": 0}, "capture_of_a_carrier": {"charge_before": -1, "captures": "electron", "zero_phonon_line_eV": 3.32, "relaxation_energy_eV": 0.77, "mean_phonon_energy_meV": 82, "huang_rhys_factor": 9.4, "classical_barrier_to_nonradiative_capture_eV": 2.11, "emission_peak_if_radiative_eV": 2.55, "emission_width_at_300_K_eV": 0.62}}, "bader_charges": {"method": "Bader's partition of r²SCAN's density in our DFT code, on VASP's structures and spins, in units of e. They are usually much smaller than formal charges.", "by_the_cell's_charge": {"+4": {"guest": 0.77, "atom_that_it_replaces": 2.16, "nearest_neighbours": [{"element": "Al", "count": 1, "mean_charge": 2.48, "in_the_perfect_crystal": 2.5}, {"element": "N", "count": 6, "mean_charge": -1.72, "in_the_perfect_crystal": -2.44}]}, "−2": {"guest": 0.7, "atom_that_it_replaces": 2.16, "nearest_neighbours": [{"element": "N", "count": 5, "mean_charge": -2.44, "in_the_perfect_crystal": -2.43}]}}}, "second_code": {"method": "Our DFT code repeated the stable states in r²SCAN as single points on VASP's structures and spins, with its own PAW files and its own energies of the elements. It then searched each for a lower electronic state, with the spin free and the atoms held. The structures, the band edges, any change in a larger supercell and any hydrogen-like estimate are taken from the first calculation, so those aren't checked. For a localised carrier only the closed shell at its structure was repeated, since its energy is taken from that.", "levels_above_valence_band": {"(−1/−2)": {"VASP_eV": 1.76, "dft_eV": 1.73, "difference_as_percent_of_the_gap": -0.6}}, "formation_energy_from_the_elements_in_mid_gap": {"VASP_eV": 3.37, "dft_eV": 3.31, "difference_as_percent": -1.8}, "search_by_charge": {"+4": "It found no state more than 0.05 eV lower.", "−2": "It found no state more than 0.05 eV lower."}}}, "HSE06": {"method": {"name": "HSE06 supercell at one k-point, with the atoms relaxed from where r²SCAN left them after a search in PBEsol, and from its own state with a further hole, and corrected for its size, with r²SCAN's changes of energy in a larger supercell of 240 atoms", "program": "Our DFT code, after the semilocal runs in VASP 6.6.1, with our own scripts for the search, the relaxations and the size correction", "known_error": "As it's run here, against 18 measured levels of s and p elements on a site (13 in Si or Ge), this method was 0.08 eV off on average, or 9% of the gap (36% at worst), and mostly too high, where guessing mid-gap is 32% off. That passed our mark. The tests of the method as it's run here weren't blind: the calculation, and our rules for which values count, were refined after results on those cases had been seen, though nothing was fitted to them. It usually binds a localised hole less deeply than the study in r²SCAN does."}, "values": {"host_band_gap_eV": 5.04, "stable_charges": [4, 3, 1, 0, -1, -2], "further_charges_may_be_stable": true, "transition_levels": [{"charges": "+4/+3", "above_valence_band_eV": 0.22, "below_conduction_band_eV": 4.83}, {"charges": "+3/+1", "above_valence_band_eV": 0.44, "below_conduction_band_eV": 4.61}, {"charges": "+1/0", "above_valence_band_eV": 0.75, "below_conduction_band_eV": 4.29}, {"charges": "0/-1", "above_valence_band_eV": 1.12, "below_conduction_band_eV": 3.93}, {"charges": "-1/-2", "above_valence_band_eV": 1.41, "below_conduction_band_eV": 3.64}], "capture_of_a_carrier": {"charge_before": -1, "captures": "electron", "zero_phonon_line_eV": 3.64, "relaxation_energy_eV": 0.9, "mean_phonon_energy_meV": 80, "huang_rhys_factor": 11.3, "classical_barrier_to_nonradiative_capture_eV": 2.08, "emission_peak_if_radiative_eV": 2.74, "emission_width_at_300_K_eV": 0.66}}}, "DD-RSH-CAM": {"method": {"name": "DD-RSH-CAM supercell at one k-point, with the atoms relaxed from where r²SCAN left them after a search in PBEsol, and from its own state with a further hole, and corrected for its size, with r²SCAN's changes of energy in a larger supercell of 240 atoms", "program": "Our DFT code, after the semilocal runs in VASP 6.6.1, with our own scripts for the search, the relaxations and the size correction", "known_error": "As it's run here, against 16 measured levels of s and p elements on a site (13 in Si or Ge), this method was 0.10 eV off on average, or 10% of the gap (42% at worst), and mostly too high, where guessing mid-gap is 31% off. That passed our mark. It gave no value for 2 more. The tests of the method as it's run here weren't blind: the calculation, and our rules for which values count, were refined after results on those cases had been seen, though nothing was fitted to them. Localised holes have come out over 1 eV too deep, which for Li in MgO is over 150% of the measured depth."}, "values": {"host_band_gap_eV": 5.89, "stable_charges": [4, 3, 1, 0, -1, -2], "further_charges_may_be_stable": true, "transition_levels": [{"charges": "+4/+3", "above_valence_band_eV": 0.78, "below_conduction_band_eV": 5.12}, {"charges": "+3/+1", "above_valence_band_eV": 0.97, "below_conduction_band_eV": 4.92}, {"charges": "+1/0", "above_valence_band_eV": 1.41, "below_conduction_band_eV": 4.49}, {"charges": "0/-1", "above_valence_band_eV": 1.79, "below_conduction_band_eV": 4.1}, {"charges": "-1/-2", "above_valence_band_eV": 2.06, "below_conduction_band_eV": 3.83}], "capture_of_a_carrier": {"charge_before": -1, "captures": "electron", "zero_phonon_line_eV": 3.83, "relaxation_energy_eV": 0.99, "mean_phonon_energy_meV": 80, "huang_rhys_factor": 12.4, "classical_barrier_to_nonradiative_capture_eV": 2.05, "emission_peak_if_radiative_eV": 2.84, "emission_width_at_300_K_eV": 0.69}}}}, "agreement": "The functionals HSE06 and DD-RSH-CAM agree that this defect can turn positive (a donor level) or negative (an acceptor level), and that it is stable at a charge of +4, +3, +1, 0, −1 and −2. A level counts here however deep it is, and needn't dope the crystal. Further charges may be stable in each. The defect has no settled list of charges in r²SCAN. Of the levels that can be compared, (+4/+3) differs most: HSE06 and DD-RSH-CAM put it 4% and 13% of the way up their gaps, and differ by 9% of the gap. Levels that aren't settled in r²SCAN are left out of this comparison, and may differ more. These results aren't independent: the hybrids start from r²SCAN's structures and spins, from each other's, or from their own with a further hole, and try no other charge, and r²SCAN takes HSE06's band edges.", "formation_energy_from_the_elements_in_mid_gap": {"about": "The guest comes from its element at 0 K, and any atom that it replaces returns to its own, so no compound limits their chemical potentials. The Fermi level is in the middle of HSE06's gap, and each method has its own lowest charge there. The elements have r²SCAN's structures and magnetic orders in each method, but for weak moments and moves worth under 0.05 eV, and any change that r²SCAN found in a larger supercell is added in each, unless the notes on HSE06 say otherwise. Unless it's noted otherwise, the r²SCAN and rev-vdW-DF2 values are VASP's, shifted by our DFT code's difference from it on single points in r²SCAN. The HSE06 value comes from the same code and supercells as its levels, with no dispersion forces. The rev-vdW-DF2 value comes from single points in VASP on r²SCAN's structures and spins, at each charge within 0.5 eV of the lowest in r²SCAN. HSE06's and rev-vdW-DF2's formation energies haven't been checked against measurements.", "r²SCAN": {"program": "VASP, shifted towards our DFT code", "charge": -2, "energy_eV": 3.31}, "HSE06": {"program": "our DFT code", "charge": -2, "energy_eV": 3.32, "by_charge_with_fermi_level_at_valence_band_top_eV": {"+4": 3.99, "+3": 4.21, "+1": 5.09, "0": 5.84, "−1": 6.96, "−2": 8.37}}, "rev-vdW-DF2": {"program": "VASP, shifted towards our DFT code", "charge": -2, "energy_eV": 3.33}, "agreement": {"on_the_sign": "they agree", "spread_eV": 0.02, "spread_as_percent_of_the_mean_size": 1}}, "explaining_quantities": {"about": "These are for the first supercell, and the charges that came out stable, except those whose energy is only an estimate. Each functional relaxes from the last one's structure, and stops once it's predicted to gain under 8 meV more (16 in r²SCAN, after its first step), so distances may be a few hundredths of an Å off its own minimum, or still the last one's. One k-point can split bonds that should be equal, by as much as 6% for a soft centre in a narrow gap, and so a splitting of that size doesn't show a real distortion. A guest's move off its site may be false too. Orbitals are Kohn–Sham ones at the supercell's one k-point, which misses the band edges, and count from that functional's own valence-band top with no correction for the cell's charge, so they aren't transition levels. The nearest atoms needn't all be bonded.", "host_band_edges_on_r²SCAN's_structure_with_the_mean_potentials_aligned": {"r²SCAN": {"valence_band_top_eV": 0.0, "conduction_band_bottom_eV": 4.35}, "HSE06": {"valence_band_top_eV": -0.65, "conduction_band_bottom_eV": 4.43}}, "host_static_permittivity_in_r²SCAN_principal_values": [8.9, 9.5, 9.6], "r²SCAN": {"moments_and_shares": "within VASP's atomic spheres", "nearest_atoms_of_the_replaced_atom_Å": {"N": [1.63, 1.68, 1.71, 1.71]}, "by_charge": {"+4": {"is_settled": false, "nearest_atoms_Å": {"N": [2.41, 2.56, 2.79, 2.91, 2.92, 2.94], "Al": [2.81, 2.96]}, "guest_off_its_site_Å": 1.06, "largest_move_of_a_host_atom_Å": 2.51, "the_cell's_moment_μB": 0, "highest_filled_orbital": {"eV": 0.3, "percent_on_the_guest": 5}, "lowest_empty_orbital": {"eV": 1.58, "percent_on_the_guest": 2}}, "-1": {"is_settled": false, "nearest_atoms_Å": {"N": [2.35, 2.43, 2.44, 2.44, 2.93]}, "guest_off_its_site_Å": 0.15, "largest_move_of_a_host_atom_Å": 0.76, "percent_of_the_trapped_carrier_on_the_guest": 13}, "-2": {"is_settled": false, "nearest_atoms_Å": {"N": [2.43, 2.43, 2.43, 2.44, 2.9]}, "guest_off_its_site_Å": 0.14, "largest_move_of_a_host_atom_Å": 0.79, "the_cell's_moment_μB": 0, "highest_filled_orbital": {"eV": 0.63, "percent_on_the_guest": 7}, "lowest_empty_orbital": {"eV": 5.19, "percent_on_the_guest": 1}}}}, "HSE06": {"moments_and_shares": "Hirshfeld's and Voronoi's, in our DFT code", "nearest_atoms_of_the_replaced_atom_Å": {"N": [1.63, 1.68, 1.71, 1.71]}, "by_charge": {"+4": {"nearest_atoms_Å": {"N": [2.42, 2.58, 2.77, 2.89, 2.9, 2.95], "Al": [2.82, 2.93]}, "guest_off_its_site_Å": 1.06, "largest_move_of_a_host_atom_Å": 2.5, "the_cell's_moment_μB": 0, "highest_filled_orbital": {"eV": 0.26, "percent_on_the_guest": 2}, "lowest_empty_orbital": {"eV": 2.87, "percent_on_the_guest": 1}}, "+3": {"nearest_atoms_Å": {"N": [2.53, 2.58, 2.76, 2.86, 3.05, 3.11, 3.14], "Al": [2.94, 2.99, 3.13]}, "guest_off_its_site_Å": 0.95, "largest_move_of_a_host_atom_Å": 2.89, "the_cell's_moment_μB": 1, "moment_on_the_guest_μB": 0.01, "highest_filled_orbital": {"eV": 0.28, "percent_on_the_guest": 2}, "lowest_empty_orbital": {"eV": 2.94, "percent_on_the_guest": 2}}, "+1": {"nearest_atoms_Å": {"N": [2.38, 2.39, 2.39, 2.44, 2.87]}, "guest_off_its_site_Å": 0.08, "largest_move_of_a_host_atom_Å": 0.75, "the_cell's_moment_μB": 3, "moment_on_the_guest_μB": 0.15, "highest_filled_orbital": {"eV": 0.29, "percent_on_the_guest": 4}, "lowest_empty_orbital": {"eV": 1.48, "percent_on_the_guest": 5}}, "0": {"nearest_atoms_Å": {"N": [2.38, 2.38, 2.45, 2.45, 2.88]}, "guest_off_its_site_Å": 0.06, "largest_move_of_a_host_atom_Å": 0.75, "the_cell's_moment_μB": 2, "moment_on_the_guest_μB": 0.1, "highest_filled_orbital": {"eV": 0.39, "percent_on_the_guest": 4}, "lowest_empty_orbital": {"eV": 1.63, "percent_on_the_guest": 6}}, "-1": {"nearest_atoms_Å": {"N": [2.36, 2.44, 2.45, 2.45, 2.9]}, "guest_off_its_site_Å": 0.11, "largest_move_of_a_host_atom_Å": 0.8, "the_cell's_moment_μB": 1, "moment_on_the_guest_μB": 0.05, "highest_filled_orbital": {"eV": 0.43, "percent_on_the_guest": 4}, "lowest_empty_orbital": {"eV": 1.91, "percent_on_the_guest": 6}}, "-2": {"nearest_atoms_Å": {"N": [2.44, 2.44, 2.46, 2.46, 2.91]}, "guest_off_its_site_Å": 0.12, "largest_move_of_a_host_atom_Å": 0.81, "the_cell's_moment_μB": 0, "highest_filled_orbital": {"eV": 0.57, "percent_on_the_guest": 4}, "lowest_empty_orbital": {"eV": 5.87, "percent_on_the_guest": 0}}}}, "DD-RSH-CAM": {"moments_and_shares": "Hirshfeld's and Voronoi's, in our DFT code", "nearest_atoms_of_the_replaced_atom_Å": {"N": [1.63, 1.68, 1.71, 1.71]}, "by_charge": {"+4": {"nearest_atoms_Å": {"N": [2.43, 2.57, 2.78, 2.89, 2.89, 2.97], "Al": [2.81, 2.94, 3.02]}, "guest_off_its_site_Å": 1.06, "largest_move_of_a_host_atom_Å": 2.51, "the_cell's_moment_μB": 0, "highest_filled_orbital": {"eV": 0.31, "percent_on_the_guest": 2}, "lowest_empty_orbital": {"eV": 4.04, "percent_on_the_guest": 1}}, "+3": {"nearest_atoms_Å": {"N": [2.53, 2.58, 2.77, 2.86, 3.06, 3.11, 3.14], "Al": [2.94, 2.99, 3.14]}, "guest_off_its_site_Å": 0.93, "largest_move_of_a_host_atom_Å": 2.91, "the_cell's_moment_μB": 1, "moment_on_the_guest_μB": 0.01, "highest_filled_orbital": {"eV": 0.31, "percent_on_the_guest": 3}, "lowest_empty_orbital": {"eV": 4.08, "percent_on_the_guest": 2}}, "+1": {"nearest_atoms_Å": {"N": [2.38, 2.38, 2.4, 2.44, 2.86]}, "guest_off_its_site_Å": 0.1, "largest_move_of_a_host_atom_Å": 0.75, "the_cell's_moment_μB": 3, "moment_on_the_guest_μB": 0.15, "highest_filled_orbital": {"eV": 0.29, "percent_on_the_guest": 4}, "lowest_empty_orbital": {"eV": 2.67, "percent_on_the_guest": 6}}, "0": {"nearest_atoms_Å": {"N": [2.37, 2.37, 2.45, 2.45, 2.87]}, "guest_off_its_site_Å": 0.06, "largest_move_of_a_host_atom_Å": 0.74, "the_cell's_moment_μB": 2, "moment_on_the_guest_μB": 0.1, "highest_filled_orbital": {"eV": 0.41, "percent_on_the_guest": 4}, "lowest_empty_orbital": {"eV": 2.88, "percent_on_the_guest": 6}}, "-1": {"nearest_atoms_Å": {"N": [2.35, 2.44, 2.45, 2.45, 2.9]}, "guest_off_its_site_Å": 0.1, "largest_move_of_a_host_atom_Å": 0.8, "the_cell's_moment_μB": 1, "moment_on_the_guest_μB": 0.06, "highest_filled_orbital": {"eV": 0.46, "percent_on_the_guest": 4}, "lowest_empty_orbital": {"eV": 3.21, "percent_on_the_guest": 6}}, "-2": {"nearest_atoms_Å": {"N": [2.44, 2.45, 2.46, 2.46, 2.91]}, "guest_off_its_site_Å": 0.12, "largest_move_of_a_host_atom_Å": 0.81, "the_cell's_moment_μB": 0, "highest_filled_orbital": {"eV": 0.59, "percent_on_the_guest": 4}, "lowest_empty_orbital": {"eV": 6.8, "percent_on_the_guest": 0}}}}}, "structure": {"host": {"relaxed_in": "r²SCAN", "relaxed_by": "our DFT code", "cell": {"a": 9.766, "b": 6.092, "c": 7.183, "beta": 132.7}, "sites": [["Al", "2a", 0, 0, 0], ["Al", "2a", 0.0951, 0, 0.6771], ["Al", "2a", 0.5158, 0, 0.004], ["Al", "4b", 0.2637, 0.2519, 0.5113], ["Al", "4b", 0.3422, 0.2447, 0.1726], ["B", "2a", 0.5887, 0, 0.6741], ["N", "2a", 0.3234, 0, 0.0039], ["N", "2a", 0.4203, 0, 0.671], ["N", "2a", 0.7938, 0, 0.9766], ["N", "2a", 0.9055, 0, 0.6749], ["N", "4b", 0.0727, 0.2707, 0.5221], ["N", "4b", 0.1504, 0.2458, 0.1743]], "starting_structure": "an ordered model of a disordered alloy, made by putting other elements into a structure from the Materials Project or the Crystallography Open Database and relaxing it with the learned potential PET-OMat"}, "defect_in_r²SCAN": {"supercell_vectors_Å": [[9.766, 0.0, 0.005], [4.883, -9.137, 0.003], [-0.018, 0.0, -10.558]], "the_16_nearest_atoms_from_the_guest_by_charge_Å": {"+4, not settled": [["N", 0.92, 1.99, -1.02], ["N", 0.39, 0.98, 2.33], ["N", -2.62, 0.96, 0.19], ["Al", -0.46, -2.71, 0.57], ["N", 0.4, -2.07, 2.0], ["N", -2.08, -2.04, 0.23], ["N", 0.33, 2.86, -0.6], ["Al", -2.81, -0.61, -0.68], ["Al", -0.21, -0.6, 2.99], ["N", 2.89, 0.99, 0.35], ["Al", 3.07, -0.56, -0.56], ["Al", -0.44, -0.55, -3.11], ["Al", 2.21, 1.0, 2.11], ["N", -2.13, -0.53, -2.42], ["Al", -2.62, 1.0, 2.05], ["N", 0.41, 1.0, -3.41]], "-1, not settled": [["N", 0.76, -1.96, -1.04], ["N", 0.63, 0.06, 2.35], ["N", -2.44, 0.06, 0.09], ["N", 0.75, 2.08, -1.04], ["N", 2.92, 0.07, 0.12], ["Al", -0.06, -1.52, -2.68], ["Al", 2.4, 0.07, 1.95], ["Al", -0.04, 1.67, -2.62], ["Al", 2.51, 1.67, -0.81], ["Al", 2.61, -1.52, -0.79], ["Al", -2.64, -1.51, -0.77], ["Al", -0.06, -3.15, 0.13], ["Al", -2.61, 1.64, -0.77], ["Al", -2.56, 0.07, 1.89], ["Al", -0.03, 3.22, 0.1], ["Al", -0.04, -1.51, 2.87]], "-2, not settled": [["N", -2.43, 0.0, 0.05], ["N", 0.62, 0.0, 2.35], ["N", 0.74, 2.04, -1.1], ["N", 0.74, -2.05, -1.09], ["N", 2.9, 0.0, 0.09], ["Al", 2.39, 0.0, 1.92], ["Al", 2.49, 1.6, -0.84], ["Al", 2.49, -1.61, -0.84], ["Al", -0.05, 1.6, -2.65], ["Al", -0.05, -1.61, -2.65], ["Al", -2.63, 1.57, -0.79], ["Al", -0.06, 3.17, 0.05], ["Al", -2.64, -1.57, -0.79], ["Al", -2.58, 0.0, 1.85], ["Al", -0.06, -3.17, 0.05], ["Al", -0.06, 1.57, 2.83]]}}}, "notes": {"on all the methods": ["Charges from +4 to −2 were calculated, in a supercell of 96 atoms whose images lie 9.8 Å apart. There, at one mean-value k-point, away from Γ, VASP relaxed 119 defect structures with PBEsol, and then, with r²SCAN, the best at each charge that the defect held. A relaxation stops, often at its first step in the second functional, once it is predicted to gain under 4 meV more in the first or 8 meV in the second (16 after its first step), and that gain is counted. One that runs out of steps may have up to 50 meV left. The size correction (after Kumagai and Oba) uses a static permittivity of 8.9 to 9.6 by axis. Of the structures in PBEsol, 68 began from random distortions, at charges of +4, +3, +2, +1, 0, −1 and −2, and 15 of these came to no usable end. Where PBEsol left other forms near the best there, the lowest few were relaxed in r²SCAN too. Last, six in PBEsol began from the best structure of a nearby charge. That stage found no clearly lower state that is counted.", "At a charge of −2 the larger supercell changed the energy by far more than is usual, so the two cells may have relaxed to different structures, and the energies and levels there are less sure.", "Only the nearest neighbours are listed, so longer bonds may be left out.", "Every value leaves out spin–orbit coupling, which in r²SCAN hardly changes the host's gap.", "The host was relaxed with its symmetry kept. On a coarser k-mesh that both codes took, VASP's gap with the supercell's PAW files differs from our DFT code's in HSE06 by −0.005 eV (−0.1%), and in DD-RSH-CAM by −0.019 eV (−0.3%).", "DD-RSH-CAM's share of exact exchange comes from the electronic permittivity in r²SCAN, and wasn't made self-consistent. Fitted to the screening in the random-phase approximation on r²SCAN's bands, its inverse range is 1.45 Å⁻¹.", "The search can still miss a lower structure. In 91 settled defects of a random sample, twelve further random starting structures at each charge that they held lowered the least energy at some Fermi level by over 0.1 eV in 11, in r²SCAN's first supercell. The median of those falls was 0.4 eV (17% of the gap), and the largest 1.9 eV. Counting unstable charges too, 27 of 424 states fell by over 0.1 eV. This record's values include no such further random structures.", "To scale any error here, 0.1 eV is 2% of this crystal's gap in HSE06. The tests and other runs of ours that the methods' notes cite mostly used earlier builds of the programs."], "on r²SCAN": ["Aligned by the mean electrostatic potential, HSE06's valence-band top lies 0.65 eV below r²SCAN's, and its conduction-band bottom 0.08 eV above r²SCAN's, whose gap is 4.35 eV with the supercell's settings. Unless it is said below, a deep level stays put while those edges move, so its depth changes by that edge's shift.", "With r²SCAN, VASP also relaxed the states that are stable or nearly so in a larger supercell, of 240 atoms whose images lie 14.4 Å apart, and corrected them likewise. That changed their energies by −0.58 eV at +4, −0.41 eV at +3, −0.21 eV at +2, −0.15 eV at +1, −0.24 eV at 0, −0.26 eV at −1, −0.23 eV at −1 with the hole trapped, −0.37 eV at −1 with the hole trapped in another way and −0.62 eV at −2. The results include those changes, while the structures are the first cell's. Any other charge takes the change of the nearest one that was repeated without a trapped carrier. Counting from the valence-band top, the first cell alone gave (+4/−1) unsettled at 0.48 eV; (−1/−2) at 2.12 eV. A still larger cell might move (−1/−2) and the formation energy by up to as much again, either way.", "At the level (−1/−2) the hole is localised on a single N (one with 3 Al and 1 K neighbours). Its energy is taken from the orbital that it empties, in the distorted cell with that orbital filled, since r²SCAN would spread it out, and moves with the valence-band top from r²SCAN to HSE06.", "At a charge of −2, it has 5 N at 2.43 to 2.90 Å, where B had 5 N at 1.63 to 3.09 Å, and 4 N atoms have moved 0.7 to 0.8 Å away from the defect's site. At a charge of +4, it has 6 N at 2.41 to 2.94 Å and 1 Al at 2.81 Å, where B had 4 N at 1.63 to 1.71 Å, and lies 1.1 Å off the site, and one N atom has moved 2.5 Å off its site, and two N have formed a bond of 1.13 Å. At a charge of −1 the defect has the localised hole. 65% of its orbital is on one N, with 13% on one K nearby. The N's 3 bonds to Al, of 1.79 to 1.82 Å, lengthen by between 0.07 and 0.10 Å, and its bond to K, of 2.44 Å, shortens by 0.09 Å.", "These energies put the crystal 135 meV per atom above its competing phases of other formulas, so it is taken as level with them, which narrows the chemical potentials' range or fixes them.", "At a charge of −1 the defect can capture an electron from the conduction-band bottom, which frees 3.32 eV. The atoms then move, by 1.2 amu^½ Å in mass-weighted distance, and give 0.77 eV to phonons, so the emission peaks at 2.55 eV. That relaxation includes its change of −0.01 eV from the first supercell to the larger one in r²SCAN, since that cell changed the two charges' energies unequally. Of the first supercell's 0.78 eV, 0.23 eV is the correction for the cell's size, mostly for the ions' polarisation beyond it. The motion and its forces are only those within the cell. By the forces that set off that motion, the phonons' mean energy is 82 meV, and so the Huang–Rhys factor is 9.4. That makes the band 0.59 eV wide at half its height in the cold, and 0.62 eV at 300 K. The two states' parabolas cross 2.1 eV up, which is the classical barrier to capture without light. Any error in HSE06's gap passes into these energies. Stiff modes rule the phonons' mean energy, so the Huang–Rhys factor is a lower bound. The electron is taken from its band's edge, though by this method it first traps itself in this crystal, by perhaps 0.32 eV, which would lower the zero-phonon line by as much. In our tests of an earlier version of this method in GaN, emission peaks were 0.15 to 0.9 eV too low, or 4 to 26% of its gap.", "These further numbers aren't settled. States at a charge of +3, +1 and 0 aren't counted, since this method can't put a further, loosely held hole on the same footing as the trapped first one. If they are counted, then by r²SCAN's own states, at +4, +3, +2, +1, 0, −1 and −2, without the trapped one, (+2/+1) lies 0.80 eV inside the valence band, (+4/+3) lies 0.13 eV above the valence-band top, (+3/+1) lies 0.30 eV above the valence-band top, (+1/0) lies 0.90 eV above the valence-band top and (0/−1) lies 1.31 eV above the valence-band top.", "Whether a charge more positive than 0 is stable isn't known, since that turns on an energy that this method can't give.", "These numbers aren't settled, and are only for information. The charges that came out stable are +4, −1 and −2. With the Fermi level at the valence-band top, the formation energy came out at 2.18 eV at a charge of +4, 3.71 eV at +2 and 4.79 eV or less at 0. A bound isn't a run's energy, but that of the next charge with a weakly bound carrier added. Counted from the valence-band top, the runs put the level (+4/−1) at 0.55 eV.", "N₂ is taken as no richer than at 1000 K and 1 bar, and all else is at 0 K. With the Fermi level less than 1.75 eV below the conduction-band bottom its energy is below zero, so it would form until it had pushed the Fermi level back. No growth is in equilibrium with so unstable a crystal. ", "HSE06 often makes so wide a gap too narrow, by a few tenths of an eV or, in the widest, by over 2 eV, so levels may lie further from one edge or both than is given, and one just inside the true gap may be missed. The edges' error also passes into the formation energies of charged states, and of those with a shallow or localised carrier.", "The chemical potentials rest on energies at 0 K in r²SCAN, by our DFT code, of the elements, the host and any competing phases, each relaxed within its symmetry and searched for lower magnetic states in small cells. Those phases were picked from lists of known and predicted crystals by earlier calculations and learned potentials' estimates, so one may have been missed. Unmeasured cells that seem to be only the host with a little of the guest weren't counted.", "This K has no valence electron left to give once the defect's charge is −2, so at +4 the further holes are on the host's atoms."], "on HSE06": ["Our DFT code then relaxed the perfect cell and ten of the defect's structures in HSE06, on the same lattice. The perfect cell's atoms moved by up to 0.01 Å, which gained 0.01 eV, and the defect's structures were given the same moves beforehand. The valence-band top and the gap of 5.04 eV are HSE06's by our DFT code for the crystal's own cell, whose atoms were relaxed likewise, but on a k-mesh and with its symmetry kept. That narrowed the gap by 0.04 eV.", "At each structure's end our DFT code searched for a lower electronic state, with the net spin free. The atoms were held in that search, so it can miss a state that is lower only once they have moved. For the states that count it found none more than 0.03 eV lower.", "At a charge of 0 the defect was also relaxed from this hybrid's state at a charge of −1, with a further hole put on another N nearby, which gave the state that counts, whose gain on relaxing is from there. It takes the larger supercell's change at −1, whatever is said of its own charge. At a charge of +1 the defect was also relaxed from this hybrid's state at a charge of 0, with a further hole put on another N nearby, which gave the state that counts, whose gain on relaxing is from there. It takes the larger supercell's change at 0, whatever is said of its own charge.", "With r²SCAN, VASP also relaxed the states that are stable or nearly so in a larger supercell, of 240 atoms whose images lie 14.4 Å apart, and corrected them likewise. That changed their energies by −0.58 eV at +4, −0.41 eV at +3, −0.21 eV at +2, −0.15 eV at +1, −0.24 eV at 0, −0.37 eV at −1 and −0.62 eV at −2. HSE06 wasn't run in that cell, and its energies at those charges are given the same changes. A still larger cell might move a level by up to as much again, either way. Any other charge takes the change of the nearest one that was repeated without a trapped carrier. Where its own hole is spread and not trapped, that state takes the change of the one without it.", "As the Fermi level rises through the gap, the defect's charge goes from +4 to +3, then +1, then 0, then −1, then −2. (+4/+3) lies 0.22 eV above the valence-band top and 4.83 eV below the conduction-band bottom. (+3/+1) lies 0.44 eV above the valence-band top and 4.61 eV below the conduction-band bottom. It takes more than one electron at once (negative U), and there the charge +2 lies 0.92 eV higher. (+1/0) lies 0.75 eV above the valence-band top and 4.29 eV below the conduction-band bottom. (0/−1) lies 1.12 eV above the valence-band top and 3.93 eV below the conduction-band bottom. (−1/−2) lies 1.41 eV above the valence-band top and 3.64 eV below the conduction-band bottom.", "Counting from the valence-band top, the study from r²SCAN's energies, in HSE06's gap of 5.08 eV on r²SCAN's structure, has (+4/−1) unsettled at 0.55 eV; (−1/−2) at 1.76 eV. That study's energy at a charge of −1 isn't plain r²SCAN's, whose self-interaction tends to spread a carrier. The trapped hole's energy is taken from its orbital, as calculated in the same structure without that carrier. Not all of that study's levels are settled.", "At a charge of −2, it has 5 N at 2.44 to 2.91 Å, where B had 5 N at 1.63 to 3.09 Å, and 4 N atoms have moved 0.7 to 0.8 Å away from the defect's site. At a charge of −1, with one unpaired electron and 64% of the atoms' spin on one N, it has 4 N at 2.36 to 2.45 Å, where B had 4 N at 1.63 to 1.71 Å, and 4 N atoms have moved 0.7 to 0.8 Å away from the defect's site. At a charge of 0, with two unpaired electrons and 65% of the atoms' spin on two N, it has 5 N at 2.38 to 2.88 Å, where B had 4 N at 1.63 to 1.71 Å, and 4 N atoms have moved 0.7 Å away from the defect's site. At a charge of +1, with three unpaired electrons and 66% of the atoms' spin on three N, it has 5 N at 2.38 to 2.87 Å, where B had 4 N at 1.63 to 1.71 Å, and 4 N atoms have moved 0.7 to 0.8 Å away from the defect's site. At a charge of +3, with one unpaired electron and 76% of the atoms' spin on two N, it has 5 N at 2.53 to 3.05 Å and 2 Al at 2.94 to 2.99 Å, where B had 4 N at 1.63 to 1.71 Å and 2 Al at 2.96 to 3.05 Å, and lies 1.0 Å off the site, and one N atom has moved 2.9 Å off its site, and two N have formed a bond of 1.17 Å.", "The defect's own relaxation in HSE06 gained 0.10 eV at +4, 0.08 eV at +3, 0.04 eV at +2, 0.55 eV at +1, 0.70 eV at 0, 0.03 eV at −1 and 0.02 eV at −2. With self-interaction taken out, the study in r²SCAN traps a hole 1.76 eV from the valence-band top, at a charge of −1. Methods can differ by half an eV or more on such a carrier, even on one structure.", "At a charge of −1 the defect can capture an electron from the conduction-band bottom, which frees 3.64 eV. The atoms then move, by 1.3 amu^½ Å in mass-weighted distance, and give 0.90 eV to phonons, so the emission peaks at 2.74 eV. Of that relaxation, 0.24 eV is the correction for the cell's size, mostly for the ions' polarisation beyond it. The motion and its forces are only those within the cell. By the forces that set off that motion, the phonons' mean energy is 80 meV, and so the Huang–Rhys factor is 11. That makes the band 0.63 eV wide at half its height in the cold, and 0.66 eV at 300 K. The two states' parabolas cross 2.1 eV up, which is the classical barrier to capture without light. Any error in HSE06's gap passes into these energies. Stiff modes rule the phonons' mean energy, so the Huang–Rhys factor is a lower bound. This hybrid's light, as it's calculated here, wasn't checked against measurement.", "That near the valence-band top, and at so high a charge, (+4/+3) may not lie in the gap at all, given the error of the correction for the cell's size.", "These further numbers aren't settled. Another state at a charge of +1 isn't counted, since a carrier is held only weakly or loosely, and a distortion that wasn't calculated might trap it. If it is counted, then by HSE06's own states, at +4, +3, +2, +1, 0, −1 and −2, the uncounted state at a charge of +1 misses being stable by 0.22 eV.", "HSE06 often makes so wide a gap too narrow, by a few tenths of an eV or, in the widest, by over 2 eV, so levels may lie further from one edge or both than is given, and one just inside the true gap may be missed.", "The search can miss holes that are trapped on separate anions, and the hybrid was given a further start for them only where its notes say so, on one choice of atoms. So a state with several holes may lie lower than any here, by some tenths of an eV or more, which would move or add levels on the valence band's side.", "A further hole began with its spin parallel to the others. "], "on DD-RSH-CAM": ["Our DFT code then relaxed the perfect cell and ten of the defect's structures in DD-RSH-CAM, on the same lattice. The perfect cell's atoms hardly moved. The valence-band top and the gap of 5.89 eV are DD-RSH-CAM's by our DFT code for the crystal's own cell, whose atoms were relaxed likewise, but on a k-mesh and with its symmetry kept. That hardly changed the gap. DD-RSH-CAM's share of exact exchange falls from 100% at short range to 23% at long range, which is the inverse of the crystal's electronic permittivity, and is half way between at 0.3 Å.", "At each structure's end our DFT code searched for a lower electronic state, with the net spin free. The atoms were held in that search, so it can miss a state that is lower only once they have moved. For the states that count it found none more than 0.03 eV lower.", "At a charge of 0 the defect was also relaxed from this hybrid's state at a charge of −1, with a further hole put on another N nearby, which gave the state that counts, whose gain on relaxing is from there. It takes the larger supercell's change at −1, whatever is said of its own charge. At a charge of +1 the defect was also relaxed from this hybrid's state at a charge of 0, with a further hole put on another N nearby, which gave the state that counts, whose gain on relaxing is from there. It takes the larger supercell's change at 0, whatever is said of its own charge.", "With r²SCAN, VASP also relaxed the states that are stable or nearly so in a larger supercell, of 240 atoms whose images lie 14.4 Å apart, and corrected them likewise. That changed their energies by −0.58 eV at +4, −0.41 eV at +3, −0.21 eV at +2, −0.15 eV at +1, −0.24 eV at 0, −0.37 eV at −1 and −0.62 eV at −2. DD-RSH-CAM wasn't run in that cell, and its energies at those charges are given the same changes. A still larger cell might move a level by up to as much again, either way. Any other charge takes the change of the nearest one that was repeated without a trapped carrier. Where its own hole is spread and not trapped, that state takes the change of the one without it.", "As the Fermi level rises through the gap, the defect's charge goes from +4 to +3, then +1, then 0, then −1, then −2. (+4/+3) lies 0.78 eV above the valence-band top and 5.12 eV below the conduction-band bottom. (+3/+1) lies 0.97 eV above the valence-band top and 4.92 eV below the conduction-band bottom. It takes more than one electron at once (negative U), and there the charge +2 lies 0.88 eV higher. (+1/0) lies 1.41 eV above the valence-band top and 4.49 eV below the conduction-band bottom. (0/−1) lies 1.79 eV above the valence-band top and 4.10 eV below the conduction-band bottom. (−1/−2) lies 2.06 eV above the valence-band top and 3.83 eV below the conduction-band bottom.", "Counting from the valence-band top, the study from r²SCAN's energies, in HSE06's gap of 5.1 eV, has (+4/−1) unsettled at 0.55 eV; (−1/−2) at 1.76 eV. That puts (−1/−2) 3.32 eV below HSE06's conduction-band bottom. That study's energy at a charge of −1 isn't plain r²SCAN's, whose self-interaction tends to spread a carrier. The trapped hole's energy is taken from its orbital, as calculated in the same structure without that carrier. Not all of that study's levels are settled.", "At a charge of −2, it has 5 N at 2.44 to 2.91 Å, where B had 5 N at 1.63 to 3.09 Å, and 4 N atoms have moved 0.7 to 0.8 Å away from the defect's site. At a charge of −1, with one unpaired electron and 69% of the atoms' spin on one N, it has 4 N at 2.35 to 2.45 Å, where B had 4 N at 1.63 to 1.71 Å, and 4 N atoms have moved 0.7 to 0.8 Å away from the defect's site. At a charge of 0, with two unpaired electrons and 69% of the atoms' spin on two N, it has 5 N at 2.37 to 2.87 Å, where B had 4 N at 1.63 to 1.71 Å, and 4 N atoms have moved 0.7 Å away from the defect's site. At a charge of +1, with three unpaired electrons and 70% of the atoms' spin on three N, it has 5 N at 2.38 to 2.86 Å, where B had 4 N at 1.63 to 1.71 Å, and 4 N atoms have moved 0.7 to 0.8 Å away from the defect's site. At a charge of +3, with one unpaired electron and 78% of the atoms' spin on two N, it has 5 N at 2.53 to 3.06 Å and 2 Al at 2.94 to 2.99 Å, where B had 4 N at 1.63 to 1.71 Å and 2 Al at 2.96 to 3.05 Å, and lies 0.9 Å off the site, and one N atom has moved 2.9 Å off its site, and two N have formed a bond of 1.16 Å.", "The defect's own relaxation in DD-RSH-CAM gained 0.21 eV at +4, 0.13 eV at +3, 0.06 eV at +2, 0.64 eV at +1, 0.68 eV at 0, 0.05 eV at −1 and 0.03 eV at −2. With self-interaction taken out, the study in r²SCAN traps a hole 1.76 eV from the valence-band top, at a charge of −1. Methods can differ by half an eV or more on such a carrier, even on one structure.", "At a charge of −1 the defect can capture an electron from the conduction-band bottom, which frees 3.83 eV. The atoms then move, by 1.4 amu^½ Å in mass-weighted distance, and give 0.99 eV to phonons, so the emission peaks at 2.84 eV. Of that relaxation, 0.25 eV is the correction for the cell's size, mostly for the ions' polarisation beyond it. The motion and its forces are only those within the cell. By the forces that set off that motion, the phonons' mean energy is 80 meV, and so the Huang–Rhys factor is 12. That makes the band 0.66 eV wide at half its height in the cold, and 0.69 eV at 300 K. The two states' parabolas cross 2.1 eV up, which is the classical barrier to capture without light. Any error in DD-RSH-CAM's gap passes into these energies. Stiff modes rule the phonons' mean energy, so the Huang–Rhys factor is a lower bound. This hybrid's light, as it's calculated here, wasn't checked against measurement.", "These further numbers aren't settled. Another state at a charge of +1 isn't counted, since a carrier is held only weakly or loosely, and a distortion that wasn't calculated might trap it. If it is counted, then by DD-RSH-CAM's own states, at +4, +3, +2, +1, 0, −1 and −2, the uncounted state at a charge of +1 misses being stable by 0.21 eV.", "The search can miss holes that are trapped on separate anions, and the hybrid was given a further start for them only where its notes say so, on one choice of atoms. So a state with several holes may lie lower than any here, by some tenths of an eV or more, which would move or add levels on the valence band's side.", "A further hole began with its spin parallel to the others. "]}, "run_times": ["HSE06 single point, with a search for lower states, in our DFT code, 2 runs (96 atoms): 111 to 156 s each on 8 vCPUs (AMD EPYC, Intel Xeon).", "HSE06 relaxation, with a search for lower states, in our DFT code, 11 runs (96 atoms): 151 to 1,546 s each on 8 vCPUs (AMD EPYC, Intel Xeon).", "HSE06 band edges of the host in our DFT code (16 atoms): 18 s on 16 vCPUs (AMD EPYC).", "HSE06 relaxation of the host's own cell in our DFT code (16 atoms): 50 s on 8 vCPUs (AMD EPYC).", "HSE06 band edges of the host in our DFT code (16 atoms): 128 s on 8 vCPUs (Intel Xeon).", "DD-RSH-CAM single point, with a search for lower states, in our DFT code, 2 runs (96 atoms): 169 to 243 s each on 8 vCPUs (AMD EPYC, Intel Xeon).", "DD-RSH-CAM relaxation, with a search for lower states, in our DFT code, 11 runs (96 atoms): 151 to 4,099 s each on 8 vCPUs (AMD EPYC, Intel Xeon).", "DD-RSH-CAM band edges of the host in our DFT code (16 atoms): 27 s on 16 vCPUs (AMD EPYC).", "DD-RSH-CAM relaxation of the host's own cell in our DFT code (16 atoms): 93 s on 8 vCPUs (AMD EPYC).", "DD-RSH-CAM band edges of the host in our DFT code (16 atoms): 83 s on 8 vCPUs (AMD EPYC).", "HSE06 single point of a reference in our DFT code, 2 runs (1 to 12 atoms): 19 to 30 s each on 8 vCPUs (AMD EPYC).", "r²SCAN single point, with a search for lower states, in our DFT code, 4 runs (96 atoms): 30 to 62 s each on 8 vCPUs (AMD EPYC, Intel Xeon).", "r²SCAN single point of a reference in our DFT code, 2 runs (1 to 12 atoms): 3 to 5 s each on 8 vCPUs (AMD EPYC)."]}